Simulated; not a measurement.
{"material": "amorphous SiO₂/largely crystalline HfO₂ with an oxide layer of 75% Nb and 25% Ta", "family": "dipole layers between amorphous silica and largely crystalline hafnia", "design": {"dopant": "Ta", "codopant": "Nb", "share": 75}, "added_cations_1e14_per_cm2": {"Nb": 5.44, "Ta": 1.81}, "method": "Learned potentials made this structure. NEP89 quenched the two films, and PET-MAD relaxed them, and then, with every mass set to 25 u, melted the middle of the stack at 5000 K, held it at 3200 K for 4.5 ps, cooled it to 1400 K in 9 ps and then to 100 K, and relaxed it. r²SCAN at 500 eV (PAW, Γ point, dipole correction) then relaxed it for up to 12 steps, towards 0.12 eV/Å. Atoms tagged 0 stayed where the potentials put them, and those tagged 2 moved as one body. The undoped stacks' and crystalline oxides' values were calculated beforehand in the DFT code, with the same PAW files. A threshold shift is the vacuum step of a blank, which is the same stack with a layer of HfO₂, less this stack's.", "check_against_measurements": "This method missed its check: for six elements, differences between mean shifts were 0.32 V off, where 0.25 was allowed and predicting no change gives 0.44. That supports a large change's direction, and not its size. The other quantities are unchecked. No measured shift was compared for Nb.", "limits": "There is no silicon channel, gate metal or fixed charge, and the layer was put at the interface by hand. The potentials have no explicit long-range electrostatics. PET-MAD's energies favour large dipoles more than r²SCAN's do, so it probably exaggerates differences between layers. The slab's free faces can set its gap. The melt's height is fixed by an assumed volume for each oxide, which the added thickness mostly repeats.", "note": "This is one small glass. Its step scatters from glass to glass by 0.6 to 1.2 V, depending on the layer, so only the mean of many is a prediction. A state's shares are as the DFT code divides it among the atoms, and another division would give other shares.", "zero_of_the_shifts": "The blank only adds HfO₂ to HfO₂, which should shift nothing, yet its vacuum step lies 0.26 ± 0.05 V from that of the stack with no layer, for an unknown cause. So the zero of these shifts is unsure by about that much, and those from the blank were mostly more negative than the measured ones.", "threshold_shift_of_all_cells_V": {"mean": -0.292, "standard_error": 0.065, "cells": 128, "mean_from_the_stack_with_no_layer": -0.027}, "r2SCAN": {"vacuum_step_hafnia_less_silica_eV": -2.045, "slab_gap_eV": 2.74, "highest_filled_state_shares": {"O": 0.95, "Si": 0.04, "Hf": 0.0, "Nb": 0.01, "Ta": 0.0}, "lowest_empty_state_shares": {"O": 0.31, "Si": 0.0, "Hf": 0.05, "Nb": 0.64, "Ta": 0.0}, "threshold_shift_V": 1.018, "largest_force_left_eV_per_angstrom": 0.072, "dopants": {"Nb": {"effective_coordination_number": 4.75, "oxygen_bond_angstrom": 1.917, "share_of_its_oxygens_on_Si": 0.25, "share_of_its_oxygens_on_Hf": 0.57}, "Ta": {"effective_coordination_number": 4.51, "oxygen_bond_angstrom": 1.912, "share_of_its_oxygens_on_Si": 0.4, "share_of_its_oxygens_on_Hf": 0.4}}, "Si_O_Si_bridges": 40, "oxygens_on_one_Si": 15, "O_O_bonds": 0}, "structure_from_the_learned_potentials": {"cell_angstrom": [10.5, 10.5, 30.0], "elements": "O Si O Si O O O O O O Si O Si O O O O Si O Si O O O Si O O Si O O O O Si Si Si O O Si O Si O O O O O O O Si Si Si O Si O Si Si O Si O O O O Si O Si Si O O O O O O Si O O Hf O O O O O O O Hf O O Hf O O Hf Hf Hf Hf O O O O O Hf O O O O O Hf O Hf Hf Hf O Hf O Hf Hf O O O Hf O Hf Hf O O O O Hf O O O O O O Hf O O Hf O O Hf O O Hf Hf O O O O O O O Nb Nb O O O O O O Nb Nb O O O O O Nb O Ta O O O Ta Nb O", "tags": "1000110001011011010110111001100111110001110011100010011110000100000001001121121222111222111222112121122121211221121121122122122221122211211222111111111111111111111111111111", "positions_angstrom": [[1.734, 1.494, 13.511], [8.499, 0.38, 6.612], [6.005, 5.307, 8.204], [9.253, 5.872, 7.146], [5.443, 7.806, 14.158], [6.778, 3.726, 10.208], [2.183, 1.842, 8.392], [8.112, 10.235, 8.055], [0.698, 2.908, 6.472], [6.397, 8.945, 9.721], [9.8, 2.844, 7.319], [0.459, 6.772, 10.482], [1.006, 1.944, 9.486], [5.594, 0.103, 7.585], [1.577, 3.955, 14.715], [8.952, 0.818, 11.295], [1.512, 9.627, 8.061], [6.43, 8.266, 11.188], [10.091, 1.973, 8.656], [9.527, 7.315, 9.958], [4.18, 3.986, 9.648], [7.318, 10.379, 5.6], [6.649, 1.048, 9.849], [2.896, 4.013, 10.596], [7.107, 9.076, 12.372], [7.854, 5.862, 6.314], [1.434, 7.113, 6.297], [0.267, 9.847, 12.491], [2.669, 8.137, 10.05], [1.994, 0.681, 6.032], [9.397, 4.352, 7.685], [1.922, 7.83, 14.154], [10.132, 10.277, 11.059], [0.47, 4.132, 15.933], [0.428, 7.405, 14.58], [5.54, 7.038, 11.649], [5.011, 2.874, 6.397], [5.503, 6.865, 6.096], [4.252, 7.87, 6.104], [8.372, 6.558, 10.883], [2.07, 9.454, 14.284], [0.875, 0.618, 10.387], [9.069, 6.907, 8.41], [4.816, 9.271, 5.388], [9.604, 8.93, 10.252], [2.67, 5.56, 10.955], [8.532, 5.238, 11.948], [2.5, 8.381, 8.453], [2.096, 2.129, 6.788], [8.59, 2.023, 6.589], [1.974, 7.001, 11.037], [5.71, 4.23, 5.816], [5.738, 3.947, 9.08], [9.676, 6.423, 14.375], [9.737, 5.694, 12.936], [0.993, 0.062, 13.757], [9.8, 5.18, 15.476], [1.685, 7.072, 7.917], [0.053, 6.23, 6.179], [9.991, 10.393, 6.306], [1.025, 9.971, 6.531], [7.113, 5.228, 12.78], [6.66, 10.376, 8.767], [6.28, 5.552, 6.603], [3.852, 8.416, 7.571], [5.303, 1.534, 5.515], [3.381, 3.003, 6.362], [5.571, 2.79, 7.941], [1.128, 8.597, 5.702], [4.501, 5.125, 17.117], [5.718, 0.02, 5.962], [2.946, 6.941, 5.612], [3.994, 1.879, 14.783], [8.251, 9.636, 19.13], [6.438, 9.35, 22.792], [2.716, 2.769, 18.722], [1.171, 5.501, 20.905], [6.435, 4.103, 22.793], [6.658, 2.065, 12.615], [8.188, 3.777, 24.604], [8.187, 9.028, 24.605], [4.685, 5.217, 23.087], [10.086, 0.535, 18.94], [1.14, 0.265, 20.924], [9.961, 1.701, 20.546], [9.936, 9.351, 22.788], [1.194, 1.335, 24.552], [8.186, 10.466, 23.078], [2.917, 6.433, 17.138], [2.876, 1.561, 20.449], [7.06, 8.855, 14.434], [9.939, 1.376, 22.597], [4.688, 1.335, 24.551], [2.934, 4.104, 22.794], [6.407, 0.496, 18.958], [4.594, 7.571, 17.539], [4.688, 10.465, 23.079], [4.506, 8.16, 20.32], [1.184, 3.775, 24.612], [9.76, 3.17, 19.01], [4.773, 5.684, 20.914], [6.437, 6.627, 22.602], [2.936, 7.881, 24.183], [6.587, 3.426, 19.093], [2.936, 2.628, 24.179], [4.487, 3.768, 18.605], [9.937, 2.63, 24.18], [4.518, 10.197, 17.198], [1.169, 9.454, 19.172], [1.182, 9.028, 24.606], [1.186, 5.215, 23.086], [9.944, 7.051, 20.506], [6.505, 8.54, 19.002], [2.939, 1.381, 22.591], [8.164, 8.034, 20.73], [1.122, 4.262, 19.24], [4.682, 3.775, 24.607], [6.367, 6.985, 20.461], [2.906, 6.818, 20.467], [9.94, 4.1, 22.793], [8.179, 1.338, 24.549], [1.192, 2.801, 20.704], [1.193, 6.587, 24.555], [1.185, 10.467, 23.078], [8.225, 0.302, 20.847], [2.941, 6.631, 22.599], [2.935, 9.355, 22.797], [9.936, 6.627, 22.602], [8.188, 6.587, 24.557], [7.001, 8.105, 16.414], [6.418, 1.786, 20.53], [6.435, 1.377, 22.593], [4.688, 9.024, 24.605], [6.437, 7.879, 24.184], [8.045, 5.488, 20.969], [5.242, 2.451, 17.194], [9.937, 7.883, 24.181], [8.415, 7.415, 14.391], [4.599, 2.735, 20.482], [6.434, 2.63, 24.177], [8.188, 5.217, 23.084], [4.687, 6.584, 24.561], [2.206, 7.7, 18.555], [8.205, 2.873, 20.88], [2.162, 7.446, 12.585], [1.452, 3.346, 10.19], [1.114, 10.15, 17.182], [3.027, 10.407, 19.229], [5.112, 1.025, 16.068], [4.9, 9.708, 19.106], [2.824, 7.068, 15.26], [9.884, 8.436, 18.949], [4.837, 0.246, 20.889], [4.19, 4.737, 13.725], [2.957, 5.294, 19.091], [6.287, 5.688, 15.34], [6.127, 6.634, 16.987], [7.594, 2.199, 11.184], [9.817, 5.575, 19.102], [3.235, 3.128, 11.935], [10.456, 2.646, 16.423], [10.312, 0.296, 14.874], [6.939, 5.922, 18.658], [8.253, 4.31, 19.49], [8.873, 3.745, 11.489], [5.581, 5.979, 13.549], [1.208, 8.07, 20.794], [8.58, 10.352, 17.133], [1.316, 4.856, 17.153], [10.182, 0.692, 16.723], [2.927, 3.038, 13.758], [6.506, 0.23, 15.156]]}, "structure_after_r2SCAN": {"cell_angstrom": [10.5, 10.5, 30.0], "elements": "O Si O Si O O O O O O Si O Si O O O O Si O Si O O O Si O O Si O O O O Si Si Si O O Si O Si O O O O O O O Si Si Si O Si O Si Si O Si O O O O Si O Si Si O O O O O O Si O O Hf O O O O O O O Hf O O Hf O O Hf Hf Hf Hf O O O O O Hf O O O O O Hf O Hf Hf Hf O Hf O Hf Hf O O O Hf O Hf Hf O O O O Hf O O O O O O Hf O O Hf O O Hf O O Hf Hf O O O O O O O Nb Nb O O O O O O Nb Nb O O O O O Nb O Ta O O O Ta Nb O", "tags": "1000110001011011010110111001100111110001110011100010011110000100000001001121121222111222111222112121122121211221121121122122122221122211211222111111111111111111111111111111", "positions_angstrom": [[1.787, 1.659, 13.407], [8.499, 0.38, 6.612], [6.005, 5.307, 8.204], [9.253, 5.872, 7.146], [5.633, 7.831, 14.268], [6.717, 3.738, 10.256], [2.183, 1.842, 8.392], [8.112, 10.235, 8.055], [0.698, 2.908, 6.472], [6.422, 8.913, 9.672], [9.8, 2.844, 7.319], [0.491, 6.819, 10.44], [1.014, 1.973, 9.48], [5.594, 0.103, 7.585], [1.745, 4.19, 14.604], [9.0, 0.871, 11.23], [1.512, 9.627, 8.061], [6.527, 8.252, 11.137], [10.091, 1.973, 8.656], [9.564, 7.369, 9.921], [4.154, 4.054, 9.561], [7.318, 10.379, 5.6], [6.648, 1.034, 9.868], [2.905, 4.07, 10.541], [7.169, 9.157, 12.266], [7.854, 5.862, 6.314], [1.434, 7.113, 6.297], [0.279, 9.938, 12.472], [2.716, 8.164, 10.033], [1.994, 0.681, 6.032], [9.397, 4.352, 7.685], [1.973, 8.024, 14.045], [10.172, 10.323, 11.017], [0.67, 4.428, 15.829], [0.488, 7.573, 14.462], [5.662, 7.047, 11.705], [5.011, 2.874, 6.397], [5.503, 6.865, 6.096], [4.252, 7.87, 6.104], [8.412, 6.643, 10.879], [2.124, 9.642, 14.194], [0.934, 0.642, 10.373], [9.069, 6.907, 8.41], [4.816, 9.271, 5.388], [9.649, 8.98, 10.211], [2.674, 5.598, 10.967], [8.646, 5.258, 11.868], [2.5, 8.381, 8.453], [2.096, 2.129, 6.788], [8.59, 2.023, 6.589], [2.0, 7.048, 11.003], [5.71, 4.23, 5.816], [5.738, 3.947, 9.08], [9.786, 6.54, 14.211], [9.886, 5.707, 12.826], [1.037, 0.233, 13.671], [9.921, 5.372, 15.377], [1.685, 7.072, 7.917], [0.053, 6.23, 6.179], [9.991, 10.393, 6.306], [1.025, 9.971, 6.531], [7.263, 5.185, 12.736], [6.66, 10.376, 8.767], [6.28, 5.552, 6.603], [3.852, 8.416, 7.571], [5.303, 1.534, 5.515], [3.381, 3.003, 6.362], [5.571, 2.79, 7.941], [1.128, 8.597, 5.702], [4.637, 5.471, 16.891], [5.718, 0.02, 5.962], [2.946, 6.941, 5.612], [4.09, 1.958, 14.666], [8.443, 10.145, 19.039], [6.647, 9.997, 22.658], [2.892, 3.203, 18.527], [1.38, 6.086, 20.761], [6.644, 4.75, 22.659], [6.804, 2.126, 12.64], [8.397, 4.424, 24.47], [8.396, 9.675, 24.471], [4.894, 5.864, 22.953], [10.312, 1.043, 18.798], [1.34, 0.85, 20.793], [10.171, 2.248, 20.385], [10.145, 9.998, 22.654], [1.403, 1.982, 24.418], [8.395, 11.113, 22.944], [3.135, 6.852, 17.018], [3.068, 2.122, 20.304], [7.212, 8.982, 14.304], [10.148, 2.023, 22.463], [4.897, 1.982, 24.417], [3.143, 4.751, 22.66], [6.616, 1.028, 18.871], [4.845, 7.903, 17.272], [4.897, 11.112, 22.945], [4.706, 8.723, 20.196], [1.394, 4.422, 24.478], [9.948, 3.695, 18.86], [4.977, 6.29, 20.817], [6.646, 7.274, 22.468], [3.145, 8.528, 24.049], [6.829, 3.889, 18.882], [3.145, 3.275, 24.045], [4.693, 4.097, 18.297], [10.146, 3.277, 24.046], [4.757, 10.548, 17.122], [1.399, 9.965, 19.044], [1.391, 9.675, 24.472], [1.396, 5.862, 22.952], [10.168, 7.599, 20.362], [6.689, 9.07, 18.855], [3.148, 2.028, 22.457], [8.366, 8.596, 20.586], [1.321, 4.801, 19.1], [4.891, 4.422, 24.473], [6.575, 7.528, 20.298], [3.123, 7.328, 20.311], [10.149, 4.747, 22.658], [8.389, 1.985, 24.415], [1.399, 3.377, 20.558], [1.402, 7.234, 24.421], [1.394, 11.114, 22.944], [8.443, 0.904, 20.721], [3.15, 7.278, 22.465], [3.144, 10.002, 22.663], [10.145, 7.274, 22.468], [8.398, 7.234, 24.423], [7.406, 8.324, 16.296], [6.637, 2.37, 20.386], [6.644, 2.024, 22.459], [4.897, 9.671, 24.471], [6.647, 8.526, 24.05], [8.249, 6.067, 20.82], [5.485, 2.782, 16.939], [10.146, 8.53, 24.047], [8.498, 7.487, 14.112], [4.804, 3.29, 20.261], [6.644, 3.276, 24.043], [8.398, 5.864, 22.95], [4.896, 7.231, 24.427], [2.463, 8.184, 18.435], [8.413, 3.478, 20.762], [2.204, 7.581, 12.506], [1.465, 3.38, 10.178], [1.285, 10.512, 17.037], [3.236, 10.948, 19.117], [5.35, 1.276, 15.892], [5.113, 10.262, 19.046], [2.926, 7.31, 15.124], [10.104, 8.962, 18.838], [5.027, 0.844, 20.783], [4.398, 4.777, 13.707], [3.186, 5.751, 18.959], [6.624, 5.729, 15.293], [6.357, 6.932, 16.76], [7.636, 2.231, 11.146], [10.034, 6.1, 18.978], [3.35, 3.208, 11.866], [10.672, 2.957, 16.345], [10.369, 0.543, 14.775], [7.114, 6.396, 18.527], [8.448, 4.848, 19.352], [8.962, 3.795, 11.312], [5.796, 6.0, 13.548], [1.435, 8.631, 20.66], [8.702, 10.786, 17.067], [1.492, 5.232, 17.01], [10.334, 1.044, 16.604], [3.025, 3.149, 13.672], [6.67, 0.371, 14.991]]}, "run_times": ["melt and quench of 2 cells with the learned potential PET-MAD, 64 runs (172 atoms): 2,526 to 6,703 s each on 4 vCPUs (AMD EPYC, Intel Xeon).", "r²SCAN relaxation, 128 runs (172 atoms): 105 to 1,336 s each on 16 vCPUs (AMD EPYC, Intel Xeon).", "HSE06 single point, 4 runs (172 atoms): 536 to 884 s each on 16 vCPUs (AMD EPYC)."]}